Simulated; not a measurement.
{"series": "Responses to fields and strains: AlN with n Zn on cation sites and n Si on cation sites, in a cell of 48 formula units, as a film at +2% strain", "what_changes": "the number n", "about": "These values are gathered from the members' own records, and the series may have further members that aren't given here. A pair of members is compared in the methods that have both. The methods disagree on it if two put it in opposite orders, each by more than any stated margin, and it's otherwise too close to tell if one is within that margin. Signs are counted likewise. A percentage is null where the mean size is within the margin. Agreement between methods doesn't show that they're right.", "quantities": [{"quantity": "the wurtzite phase's static permittivity along c", "methods_and_checks": ["DFT, for one domain at 0 K, from structures that the learned potential PET-MAD proposed. Each functional has its own relaxations. Against measurements, the static permittivity of stress-free cells in r²SCAN+rVV10 had errors of −35 to +15% (9 values) in AlN and its alloys."], "members": [{"member": "n = 0 (Al48N48)", "r²SCAN+rVV10": 9.54, "r²SCAN": 9.54, "PBEsol": 10.27, "LDA": 9.99}, {"member": "n = 4 (Al40Zn4Si4N48)", "r²SCAN+rVV10": 9.94, "r²SCAN": 9.96, "PBEsol": 10.72, "LDA": 10.42}, {"member": "n = 8 (Al32Zn8Si8N48)", "r²SCAN+rVV10": 10.01, "r²SCAN": 10.05, "PBEsol": 10.77, "LDA": 10.45}], "agreement": {"margin": 0.05, "all methods": {"on_each_member's_sign": {"agree": 3, "disagree": 0}, "on_each_pair's_order": {"agree": 2, "disagree": 0, "too_close_to_tell": 1}}, "r²SCAN against r²SCAN+rVV10": {"on_each_member's_sign": {"agree": 3, "disagree": 0}, "on_each_pair's_order": {"agree": 3, "disagree": 0}, "mean_difference": 0.02, "mean_absolute_difference_as_percent_of_the_mean_size": 0.2, "mean_absolute_difference_in_changes_between_members_as_percent_of_their_mean_size": 8.5}, "PBEsol against r²SCAN+rVV10": {"on_each_member's_sign": {"agree": 3, "disagree": 0}, "on_each_pair's_order": {"agree": 2, "disagree": 0, "too_close_to_tell": 1}, "mean_difference": 0.757, "mean_absolute_difference_as_percent_of_the_mean_size": 7.7, "mean_absolute_difference_in_changes_between_members_as_percent_of_their_mean_size": 10.6}, "LDA against r²SCAN+rVV10": {"on_each_member's_sign": {"agree": 3, "disagree": 0}, "on_each_pair's_order": {"agree": 2, "disagree": 0, "too_close_to_tell": 1}, "mean_difference": 0.457, "mean_absolute_difference_as_percent_of_the_mean_size": 4.6, "mean_absolute_difference_in_changes_between_members_as_percent_of_their_mean_size": 8.5}}}, {"quantity": "the wurtzite phase's e33, in C/m²", "methods_and_checks": ["DFT, for one domain at 0 K, from structures that the learned potential PET-MAD proposed. Each functional has its own relaxations. Against measurements, the constants e of stress-free cells in r²SCAN+rVV10 had errors of −13 to +24% (14 values) in AlN and its alloys."], "members": [{"member": "n = 0 (Al48N48)", "r²SCAN+rVV10": 1.9, "r²SCAN": 1.85, "PBEsol": 2.0, "LDA": 2.07}, {"member": "n = 4 (Al40Zn4Si4N48)", "r²SCAN+rVV10": 1.79, "r²SCAN": 1.73, "PBEsol": 1.9, "LDA": 1.97}, {"member": "n = 8 (Al32Zn8Si8N48)", "r²SCAN+rVV10": 1.55, "r²SCAN": 1.49, "PBEsol": 1.64, "LDA": 1.71}], "agreement": {"margin": 0.015, "all methods": {"on_each_member's_sign": {"agree": 3, "disagree": 0}, "on_each_pair's_order": {"agree": 3, "disagree": 0}}, "r²SCAN against r²SCAN+rVV10": {"on_each_member's_sign": {"agree": 3, "disagree": 0}, "on_each_pair's_order": {"agree": 3, "disagree": 0}, "mean_difference": -0.0567, "mean_absolute_difference_as_percent_of_the_mean_size": 3.2, "mean_absolute_difference_in_changes_between_members_as_percent_of_their_mean_size": 2.9}, "PBEsol against r²SCAN+rVV10": {"on_each_member's_sign": {"agree": 3, "disagree": 0}, "on_each_pair's_order": {"agree": 3, "disagree": 0}, "mean_difference": 0.1, "mean_absolute_difference_as_percent_of_the_mean_size": 5.7, "mean_absolute_difference_in_changes_between_members_as_percent_of_their_mean_size": 5.7}, "LDA against r²SCAN+rVV10": {"on_each_member's_sign": {"agree": 3, "disagree": 0}, "on_each_pair's_order": {"agree": 3, "disagree": 0}, "mean_difference": 0.17, "mean_absolute_difference_as_percent_of_the_mean_size": 9.7, "mean_absolute_difference_in_changes_between_members_as_percent_of_their_mean_size": 5.7}}}, {"quantity": "the wurtzite phase's d33 with its plane clamped, in pm/V", "methods_and_checks": ["DFT, for one domain at 0 K, from structures that the learned potential PET-MAD proposed. Each functional has its own relaxations. Against measurements, the constants d of stress-free cells in r²SCAN+rVV10 had errors of −22 to +28% (9 values) in AlN and its alloys."], "members": [{"member": "n = 0 (Al48N48)", "r²SCAN+rVV10": 5.85, "r²SCAN": 5.7, "PBEsol": 6.8, "LDA": 6.71}, {"member": "n = 4 (Al40Zn4Si4N48)", "r²SCAN+rVV10": 5.53, "r²SCAN": 5.35, "PBEsol": 6.43, "LDA": 6.36}, {"member": "n = 8 (Al32Zn8Si8N48)", "r²SCAN+rVV10": 4.6, "r²SCAN": 4.44, "PBEsol": 5.28, "LDA": 5.2}], "agreement": {"margin": 0.05, "all methods": {"on_each_member's_sign": {"agree": 3, "disagree": 0}, "on_each_pair's_order": {"agree": 3, "disagree": 0}}, "r²SCAN against r²SCAN+rVV10": {"on_each_member's_sign": {"agree": 3, "disagree": 0}, "on_each_pair's_order": {"agree": 3, "disagree": 0}, "mean_difference": -0.163, "mean_absolute_difference_as_percent_of_the_mean_size": 3.1, "mean_absolute_difference_in_changes_between_members_as_percent_of_their_mean_size": 2.4}, "PBEsol against r²SCAN+rVV10": {"on_each_member's_sign": {"agree": 3, "disagree": 0}, "on_each_pair's_order": {"agree": 3, "disagree": 0}, "mean_difference": 0.843, "mean_absolute_difference_as_percent_of_the_mean_size": 15.8, "mean_absolute_difference_in_changes_between_members_as_percent_of_their_mean_size": 21.6}, "LDA against r²SCAN+rVV10": {"on_each_member's_sign": {"agree": 3, "disagree": 0}, "on_each_pair's_order": {"agree": 3, "disagree": 0}, "mean_difference": 0.763, "mean_absolute_difference_as_percent_of_the_mean_size": 14.3, "mean_absolute_difference_in_changes_between_members_as_percent_of_their_mean_size": 20.8}}}, {"quantity": "the wurtzite phase's thickness coupling kt², in %", "methods_and_checks": ["DFT, for one domain at 0 K, from structures that the learned potential PET-MAD proposed. Each functional has its own relaxations. Against measurements, the coupling of stress-free cells in r²SCAN+rVV10 had errors of −4 to +94% (7 values) in AlN and its alloys."], "members": [{"member": "n = 0 (Al48N48)", "r²SCAN+rVV10": 11.6, "r²SCAN": 11.1, "PBEsol": 13.0, "LDA": 13.6}, {"member": "n = 4 (Al40Zn4Si4N48)", "r²SCAN+rVV10": 10.1, "r²SCAN": 9.5, "PBEsol": 11.4, "LDA": 12.0}, {"member": "n = 8 (Al32Zn8Si8N48)", "r²SCAN+rVV10": 7.5, "r²SCAN": 6.9, "PBEsol": 8.3, "LDA": 8.8}], "agreement": {"margin": 0.15, "all methods": {"on_each_member's_sign": {"agree": 3, "disagree": 0}, "on_each_pair's_order": {"agree": 3, "disagree": 0}}, "r²SCAN against r²SCAN+rVV10": {"on_each_member's_sign": {"agree": 3, "disagree": 0}, "on_each_pair's_order": {"agree": 3, "disagree": 0}, "mean_difference": -0.567, "mean_absolute_difference_as_percent_of_the_mean_size": 5.8, "mean_absolute_difference_in_changes_between_members_as_percent_of_their_mean_size": 2.4}, "PBEsol against r²SCAN+rVV10": {"on_each_member's_sign": {"agree": 3, "disagree": 0}, "on_each_pair's_order": {"agree": 3, "disagree": 0}, "mean_difference": 1.17, "mean_absolute_difference_as_percent_of_the_mean_size": 12.0, "mean_absolute_difference_in_changes_between_members_as_percent_of_their_mean_size": 14.6}, "LDA against r²SCAN+rVV10": {"on_each_member's_sign": {"agree": 3, "disagree": 0}, "on_each_pair's_order": {"agree": 3, "disagree": 0}, "mean_difference": 1.73, "mean_absolute_difference_as_percent_of_the_mean_size": 17.8, "mean_absolute_difference_in_changes_between_members_as_percent_of_their_mean_size": 17.1}}}, {"quantity": "the wurtzite phase's C33, in GPa", "methods_and_checks": ["DFT, for one domain at 0 K, from structures that the learned potential PET-MAD proposed. Each functional has its own relaxations. Against measurements, the stiffness of stress-free cells in r²SCAN+rVV10 had errors of −16 to +14% (19 values) in AlN and its alloys."], "members": [{"member": "n = 0 (Al48N48)", "r²SCAN+rVV10": 324.0, "r²SCAN": 325.0, "PBEsol": 295.0, "LDA": 308.0}, {"member": "n = 4 (Al40Zn4Si4N48)", "r²SCAN+rVV10": 324.0, "r²SCAN": 324.0, "PBEsol": 296.0, "LDA": 310.0}, {"member": "n = 8 (Al32Zn8Si8N48)", "r²SCAN+rVV10": 337.0, "r²SCAN": 337.0, "PBEsol": 311.0, "LDA": 328.0}], "agreement": {"margin": 1.5, "all methods": {"on_each_member's_sign": {"agree": 3, "disagree": 0}, "on_each_pair's_order": {"agree": 2, "disagree": 0, "too_close_to_tell": 1}}, "r²SCAN against r²SCAN+rVV10": {"on_each_member's_sign": {"agree": 3, "disagree": 0}, "on_each_pair's_order": {"agree": 2, "disagree": 0, "too_close_to_tell": 1}, "mean_difference": 0.333, "mean_absolute_difference_as_percent_of_the_mean_size": 0.1, "mean_absolute_difference_in_changes_between_members_as_percent_of_their_mean_size": 7.7}, "PBEsol against r²SCAN+rVV10": {"on_each_member's_sign": {"agree": 3, "disagree": 0}, "on_each_pair's_order": {"agree": 2, "disagree": 0, "too_close_to_tell": 1}, "mean_difference": -27.7, "mean_absolute_difference_as_percent_of_the_mean_size": 8.4, "mean_absolute_difference_in_changes_between_members_as_percent_of_their_mean_size": 23.1}, "LDA against r²SCAN+rVV10": {"on_each_member's_sign": {"agree": 3, "disagree": 0}, "on_each_pair's_order": {"agree": 2, "disagree": 0, "too_close_to_tell": 1}, "mean_difference": -13.0, "mean_absolute_difference_as_percent_of_the_mean_size": 4.0, "mean_absolute_difference_in_changes_between_members_as_percent_of_their_mean_size": 53.8}}}]}